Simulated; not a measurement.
{"material": "amorphous SiO₂/largely crystalline HfO₂ with an oxide layer of 75% Be and 25% Mg", "family": "dipole layers between amorphous silica and largely crystalline hafnia", "design": {"dopant": "Be", "codopant": "Mg", "share": 25}, "added_cations_1e14_per_cm2": {"Be": 5.44, "Mg": 1.81}, "method": "Learned potentials made this structure. NEP89 quenched the two films, and PET-MAD relaxed them, and then, with every mass set to 25 u, melted the middle of the stack at 5000 K, held it at 3200 K for 4.5 ps, cooled it to 1400 K in 9 ps and then to 100 K, and relaxed it. r²SCAN at 500 eV (PAW, Γ point, dipole correction) then relaxed it for up to 12 steps, towards 0.12 eV/Å. Atoms tagged 0 stayed where the potentials put them, and those tagged 2 moved as one body. The undoped stacks' and crystalline oxides' values were calculated beforehand in the DFT code, with the same PAW files. A threshold shift is the vacuum step of a blank, which is the same stack with a layer of HfO₂, less this stack's.", "check_against_measurements": "This method missed its check: for six elements, differences between mean shifts were 0.32 V off, where 0.25 was allowed and predicting no change gives 0.44. That supports a large change's direction, and not its size. The other quantities are unchecked. No measured shift was compared for Be.", "limits": "There is no silicon channel, gate metal or fixed charge, and the layer was put at the interface by hand. The potentials have no explicit long-range electrostatics. PET-MAD's energies favour large dipoles more than r²SCAN's do, so it probably exaggerates differences between layers. The slab's free faces can set its gap. The melt's height is fixed by an assumed volume for each oxide, which the added thickness mostly repeats.", "note": "This is one small glass. Its step scatters from glass to glass by 0.6 to 1.2 V, depending on the layer, so only the mean of many is a prediction. A state's shares are as the DFT code divides it among the atoms, and another division would give other shares.", "zero_of_the_shifts": "The blank only adds HfO₂ to HfO₂, which should shift nothing, yet its vacuum step lies 0.26 ± 0.05 V from that of the stack with no layer, for an unknown cause. So the zero of these shifts is unsure by about that much, and those from the blank were mostly more negative than the measured ones.", "threshold_shift_of_all_cells_V": {"mean": 0.016, "standard_error": 0.08, "cells": 127, "mean_from_the_stack_with_no_layer": 0.277}, "r2SCAN": {"vacuum_step_hafnia_less_silica_eV": 0.037, "slab_gap_eV": 3.833, "highest_filled_state_shares": {"O": 0.94, "Si": 0.0, "Hf": 0.06, "Be": 0.0, "Mg": 0.0}, "lowest_empty_state_shares": {"O": 0.7, "Si": 0.26, "Hf": 0.01, "Be": 0.0, "Mg": 0.02}, "threshold_shift_V": -0.811, "largest_force_left_eV_per_angstrom": 0.08, "dopants": {"Be": {"effective_coordination_number": 3.24, "oxygen_bond_angstrom": 1.583, "share_of_its_oxygens_on_Si": 0.24, "share_of_its_oxygens_on_Hf": 0.76}, "Mg": {"effective_coordination_number": 4.04, "oxygen_bond_angstrom": 1.972, "share_of_its_oxygens_on_Si": 0.56, "share_of_its_oxygens_on_Hf": 0.56}}, "Si_O_Si_bridges": 42, "oxygens_on_one_Si": 12, "O_O_bonds": 0}, "structure_from_the_learned_potentials": {"cell_angstrom": [10.5, 10.5, 28.0], "elements": "O O O O O O Si O O O O Si O Si O O O O O O Si Si O O O Si O O Si Si O O Si O O O Si Si O O O Si O Si O Si O O O O O Si Si Si O O Si Si O Si O Si O Si O O O Si O O O Si O O O Hf O O O Hf Hf Hf O O O Hf Hf O O O O O O O O O O O Hf O O Hf O Hf O Hf O O Hf Hf O O Hf O O Hf Hf Hf O O O O O Hf Hf Hf O O O O O O Hf O O O Hf Hf O O Hf Hf O O Be Be Be O O Mg Mg O O Be O O O Be O Be", "tags": "1000110101101101010001000110101111010011010010111001100011011011001000101211222212112122121222211111122121122121211221122221211112122112111222121111111111111111", "positions_angstrom": [[0.935, 5.601, 10.45], [0.661, 9.747, 8.347], [6.392, 0.08, 6.082], [7.056, 6.276, 7.972], [9.698, 9.944, 13.328], [6.656, 4.965, 10.124], [3.548, 4.322, 8.594], [8.576, 1.491, 12.145], [1.014, 5.761, 5.724], [2.067, 9.183, 10.743], [3.952, 8.526, 13.486], [2.032, 4.522, 6.023], [4.785, 9.619, 10.662], [6.279, 9.214, 10.102], [0.21, 8.219, 6.229], [8.436, 2.051, 9.597], [8.786, 9.761, 7.072], [3.563, 5.112, 10.022], [6.623, 9.384, 8.497], [3.448, 2.837, 9.241], [7.683, 5.137, 8.903], [3.285, 10.261, 10.704], [4.848, 4.446, 7.625], [6.923, 8.059, 6.147], [3.56, 4.6, 5.371], [10.314, 6.496, 9.714], [2.067, 3.705, 11.865], [0.083, 6.417, 8.136], [0.614, 9.438, 10.009], [8.781, 2.547, 8.097], [6.504, 7.657, 10.611], [9.931, 5.118, 13.638], [9.98, 0.717, 12.378], [3.016, 1.016, 11.768], [0.452, 0.403, 5.969], [7.553, 5.604, 14.679], [10.4, 6.648, 6.526], [6.131, 1.59, 6.65], [6.337, 2.74, 14.177], [8.19, 6.572, 12.309], [1.228, 3.154, 5.574], [0.724, 10.454, 17.087], [7.602, 1.926, 7.209], [0.953, 1.858, 6.535], [10.3, 8.04, 10.189], [5.069, 4.354, 6.018], [8.824, 5.86, 9.87], [6.02, 0.115, 17.298], [0.373, 1.868, 13.06], [2.431, 1.623, 7.145], [10.278, 2.245, 7.589], [2.918, 2.47, 12.614], [7.617, 1.388, 10.869], [3.51, 1.493, 8.337], [5.62, 2.829, 5.698], [5.017, 1.381, 7.803], [6.934, 6.266, 11.35], [2.312, 5.217, 11.214], [8.871, 6.285, 6.039], [8.785, 6.252, 13.823], [10.46, 0.144, 10.892], [7.275, 6.494, 6.381], [2.828, 6.312, 12.19], [9.331, 9.28, 14.768], [2.263, 4.556, 7.635], [8.531, 4.134, 7.965], [7.31, 10.298, 10.702], [10.399, 9.663, 6.902], [6.222, 5.468, 5.626], [3.064, 0.186, 9.146], [9.27, 7.671, 14.465], [7.186, 9.444, 6.961], [0.698, 6.911, 19.029], [4.067, 10.206, 22.616], [7.293, 9.2, 19.014], [8.88, 2.711, 17.771], [9.303, 2.559, 20.615], [7.563, 7.766, 22.571], [7.569, 10.208, 22.619], [5.814, 3.807, 22.199], [5.801, 2.055, 18.343], [7.566, 1.148, 21.094], [7.743, 1.738, 16.422], [0.108, 5.931, 16.519], [4.065, 2.513, 22.566], [6.238, 0.948, 15.294], [4.069, 6.393, 21.093], [9.316, 0.029, 20.805], [4.811, 4.514, 16.025], [4.064, 4.956, 22.624], [4.417, 6.338, 19.01], [2.309, 2.553, 20.614], [0.57, 4.952, 22.629], [9.311, 7.807, 20.613], [5.818, 0.03, 20.802], [1.908, 4.731, 15.062], [0.056, 9.799, 15.746], [7.34, 6.381, 18.812], [3.127, 3.372, 16.112], [5.756, 6.979, 16.761], [1.818, 3.902, 17.508], [5.819, 9.058, 22.191], [5.812, 2.556, 20.611], [5.853, 4.758, 14.252], [7.564, 4.957, 22.628], [5.662, 5.192, 17.873], [1.514, 9.452, 18.13], [0.56, 2.51, 22.569], [9.313, 3.807, 22.203], [5.817, 8.037, 18.561], [5.818, 5.277, 20.809], [4.101, 1.05, 18.98], [7.566, 6.396, 21.099], [4.47, 9.914, 15.411], [2.534, 2.477, 14.214], [2.32, 9.055, 22.191], [0.57, 6.39, 21.096], [8.11, 10.166, 17.559], [4.539, 6.31, 14.243], [2.325, 7.802, 20.607], [7.559, 2.514, 22.572], [4.073, 7.763, 22.564], [9.318, 5.28, 20.816], [3.7, 0.069, 17.275], [4.066, 1.144, 21.091], [4.203, 7.789, 15.61], [9.99, 0.77, 17.85], [4.408, 3.655, 18.404], [9.707, 4.444, 18.24], [0.575, 7.761, 22.563], [2.429, 7.25, 15.939], [2.318, 5.275, 20.806], [9.317, 9.059, 22.196], [1.961, 0.965, 16.681], [4.088, 8.705, 17.751], [0.568, 10.202, 22.622], [9.466, 6.624, 18.069], [0.453, 3.538, 14.26], [7.03, 3.703, 17.97], [2.314, 0.027, 20.803], [0.565, 1.142, 21.096], [2.316, 3.806, 22.199], [7.887, 9.872, 15.351], [5.819, 7.805, 20.607], [3.768, 7.054, 13.097], [5.683, 2.013, 12.832], [1.63, 8.161, 19.034], [4.633, 1.877, 16.409], [5.886, 5.424, 12.267], [5.26, 3.908, 11.049], [2.67, 3.965, 19.189], [4.424, 3.074, 12.59], [10.184, 3.198, 16.04], [1.456, 6.118, 15.78], [7.666, 1.365, 18.966], [9.065, 8.378, 17.35], [5.453, 0.534, 13.403], [4.498, 9.886, 13.816], [6.294, 2.219, 11.256], [0.316, 4.418, 17.068]]}, "structure_after_r2SCAN": {"cell_angstrom": [10.5, 10.5, 28.0], "elements": "O O O O O O Si O O O O Si O Si O O O O O O Si Si O O O Si O O Si Si O O Si O O O Si Si O O O Si O Si O Si O O O O O Si Si Si O O Si Si O Si O Si O Si O O O Si O O O Si O O O Hf O O O Hf Hf Hf O O O Hf Hf O O O O O O O O O O O Hf O O Hf O Hf O Hf O O Hf Hf O O Hf O O Hf Hf Hf O O O O O Hf Hf Hf O O O O O O Hf O O O Hf Hf O O Hf Hf O O Be Be Be O O Mg Mg O O Be O O O Be O Be", "tags": "1000110101101101010001000110101111010011010010111001100011011011001000101211222212112122121222211111122121122121211221122221211112122112111222121111111111111111", "positions_angstrom": [[0.914, 5.527, 10.429], [0.661, 9.747, 8.347], [6.392, 0.08, 6.082], [7.056, 6.276, 7.972], [9.766, 9.832, 13.218], [6.639, 4.924, 10.088], [3.548, 4.322, 8.594], [8.619, 1.422, 12.125], [1.014, 5.761, 5.724], [2.096, 9.09, 10.673], [4.087, 8.388, 13.325], [2.032, 4.522, 6.023], [4.8, 9.563, 10.602], [6.301, 9.169, 10.095], [0.21, 8.219, 6.229], [8.47, 2.006, 9.584], [8.786, 9.761, 7.072], [3.55, 5.11, 10.012], [6.623, 9.384, 8.497], [3.448, 2.837, 9.241], [7.683, 5.137, 8.903], [3.299, 10.182, 10.67], [4.848, 4.446, 7.625], [6.923, 8.059, 6.147], [3.56, 4.6, 5.371], [10.315, 6.459, 9.715], [2.076, 3.624, 11.819], [0.083, 6.417, 8.136], [0.635, 9.385, 9.983], [8.781, 2.547, 8.097], [6.508, 7.609, 10.584], [9.982, 5.014, 13.479], [10.028, 0.638, 12.32], [3.016, 0.91, 11.73], [0.452, 0.403, 5.969], [7.639, 5.476, 14.61], [10.4, 6.648, 6.526], [6.131, 1.59, 6.65], [6.373, 2.644, 14.062], [8.183, 6.512, 12.265], [1.228, 3.154, 5.574], [0.822, 10.319, 16.955], [7.602, 1.926, 7.209], [0.953, 1.858, 6.535], [10.305, 8.001, 10.184], [5.069, 4.354, 6.018], [8.821, 5.842, 9.865], [6.107, -0.008, 17.139], [0.456, 1.776, 12.956], [2.431, 1.623, 7.145], [10.278, 2.245, 7.589], [2.923, 2.362, 12.551], [7.659, 1.327, 10.849], [3.51, 1.493, 8.337], [5.62, 2.829, 5.698], [5.017, 1.381, 7.803], [6.917, 6.214, 11.328], [2.291, 5.15, 11.199], [8.871, 6.285, 6.039], [8.846, 6.14, 13.734], [10.497, 0.112, 10.824], [7.275, 6.494, 6.381], [2.772, 6.241, 12.191], [9.412, 9.146, 14.653], [2.263, 4.556, 7.635], [8.531, 4.134, 7.965], [7.35, 10.234, 10.697], [10.399, 9.663, 6.902], [6.222, 5.468, 5.626], [3.064, 0.186, 9.146], [9.383, 7.542, 14.35], [7.186, 9.444, 6.961], [0.791, 6.744, 18.853], [4.155, 10.018, 22.449], [7.366, 9.05, 18.836], [8.952, 2.563, 17.614], [9.391, 2.371, 20.448], [7.651, 7.578, 22.404], [7.657, 10.02, 22.452], [5.902, 3.619, 22.032], [5.869, 1.889, 18.222], [7.654, 0.96, 20.927], [7.878, 1.557, 16.23], [0.174, 5.789, 16.356], [4.152, 2.325, 22.399], [6.318, 0.83, 15.162], [4.157, 6.205, 20.926], [9.404, -0.159, 20.638], [4.849, 4.347, 15.917], [4.151, 4.768, 22.457], [4.485, 6.177, 18.854], [2.397, 2.365, 20.446], [0.657, 4.765, 22.461], [9.399, 7.619, 20.446], [5.906, -0.158, 20.634], [1.991, 4.604, 14.943], [0.14, 9.686, 15.611], [7.416, 6.215, 18.65], [3.173, 3.195, 16.01], [5.822, 6.782, 16.602], [1.856, 3.765, 17.384], [5.906, 8.87, 22.024], [5.9, 2.368, 20.444], [5.915, 4.654, 14.204], [7.652, 4.77, 22.461], [5.72, 5.017, 17.745], [1.629, 9.293, 17.964], [0.647, 2.323, 22.402], [9.401, 3.62, 22.036], [5.921, 7.854, 18.408], [5.906, 5.089, 20.642], [4.182, 0.862, 18.829], [7.654, 6.208, 20.932], [4.529, 9.774, 15.269], [2.576, 2.337, 14.145], [2.408, 8.867, 22.024], [0.658, 6.202, 20.929], [8.206, 10.017, 17.401], [4.565, 6.157, 14.162], [2.413, 7.614, 20.44], [7.646, 2.327, 22.404], [4.161, 7.576, 22.397], [9.405, 5.093, 20.649], [3.781, -0.093, 17.128], [4.154, 0.956, 20.924], [4.268, 7.659, 15.493], [10.097, 0.624, 17.73], [4.468, 3.483, 18.286], [9.749, 4.307, 18.082], [0.662, 7.573, 22.396], [2.476, 7.152, 15.777], [2.405, 5.087, 20.639], [9.405, 8.872, 22.029], [2.049, 0.842, 16.55], [4.204, 8.542, 17.585], [0.655, 10.014, 22.455], [9.551, 6.479, 17.911], [0.515, 3.458, 14.143], [7.088, 3.522, 17.774], [2.402, -0.161, 20.635], [0.653, 0.955, 20.929], [2.403, 3.619, 22.032], [7.952, 9.697, 15.21], [5.906, 7.618, 20.44], [3.814, 6.923, 13.026], [5.697, 1.917, 12.751], [1.735, 7.978, 18.865], [4.709, 1.732, 16.277], [5.888, 5.34, 12.226], [5.285, 3.833, 11.015], [2.726, 3.788, 19.049], [4.43, 2.957, 12.503], [10.25, 3.076, 15.899], [1.532, 5.989, 15.639], [7.755, 1.205, 18.797], [9.167, 8.236, 17.19], [5.518, 0.418, 13.27], [4.6, 9.745, 13.691], [6.329, 2.157, 11.194], [0.37, 4.284, 16.93]]}, "run_times": ["melt and quench of 2 cells with the learned potential PET-MAD, 64 runs (160 atoms): 1,995 to 9,053 s each on 4 vCPUs (AMD EPYC, Intel Xeon).", "r²SCAN relaxation, 128 runs (160 atoms): 138 to 1,126 s each on 16 vCPUs (AMD EPYC, Intel Xeon).", "HSE06 single point, 4 runs (160 atoms): 583 to 738 s each on 16 vCPUs (Intel Xeon)."]}